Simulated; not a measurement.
{"formula": "Sc2RuAl", "space_group": "P4/mmm", "property": "Mössbauer parameters", "of": {"nucleus": "99Ru"}, "method": {"name": "r²SCAN", "program": "dft", "known_error": "In our tests its isomer shifts missed 11 measured ones by 0.06 mm/s on average, of a range of 1.9."}, "notes": ["The parameters are for atoms at rest. Velocities are for the γ ray of 89.4 keV. The coupling is eQVzz, for the excited level's tabulated quadrupole moment Q of +231 mb (Stone, IAEA, INDC(NDS)-0833, 2021).", "The isomer shift is against Ru metal, from the density at the nucleus by a straight line that is fitted to the measured shifts of 11 sites. Four of those are complex ions, which we calculated in salts of our own choice. We haven't compared this nucleus's calculated couplings with measured ones."], "caution": "The crystal's structure or ground state is in some doubt; see the notes after the results.", "structure": {"cell": {"a": 3.294, "c": 6.596}, "sites": [["Sc", "2g", 0, 0, 0.2272], ["Ru", "1c", 0.5, 0.5, 0], ["Al", "1d", 0.5, 0.5, 0.5]], "relaxed_in": "r²SCAN", "starting_structure": "a calculated one from the Open Quantum Materials Database"}, "values": {"sites": {"Ru": {"isomer_shift_mm_per_s": -0.06, "quadrupole_coupling_mm_per_s": 0.31, "Vzz_1e21_V_per_m2": 4.06, "asymmetry": 0, "Vzz_axis": "along c"}}}, "ground_state": {"method": "r²SCAN", "program": "dft", "energy_above_hull_meV_per_atom": 0, "magnetic_order": "none"}, "notes_on_the_results": {"notes": ["By Löwdin's projections, Ru's d orbitals hold 7.51 electrons, and dxy + dx²−y² − (dxz + dyz)/2 − dz² is +0.02, with z along the axis of Vzz. These counts move charge from anions to cations, so they compare only between sites with like neighbours, and to about 0.03 electron. A positive imbalance makes Vzz more positive, but uneven p orbitals, which aren't counted, often outweigh it.", "The remaining notes are on the crystal's structure and ground state.", "Learned potentials relaxed some other structures of this formula and put them higher, and DFT didn't calculate them, so one may still be lower."]}, "run_times": {"this_property": ["r²SCAN single point with electric field gradients (4 atoms, 13,824 k-points): 11 s on 16 vCPUs (AMD EPYC).", "r²SCAN single point with electric field gradients (4 atoms, 5,408 k-points): 16 s on 4 vCPUs (AMD EPYC).", "r²SCAN single point (4 atoms, 2,744 k-points): 15 s on 4 vCPUs (AMD EPYC).", "Together these used 5.0 vCPU-minutes."]}}